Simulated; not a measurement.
{"formula": "Hg3TeS2", "space_group": "Cc", "property": "surface energy and work function", "of": {"face": "(0 0 1)", "terminations": ["2 Hg, with Hg at 0.21 Å beneath it as cut", "TeS2, with Hg at 0.73 Å beneath it as cut"]}, "method": {"name": "r²SCAN+rVV10 on a slab", "program": "dft", "known_error": "In our r²SCAN tests, work functions were 0.2 eV too low on average and up to 0.7 (37 faces of 16 crystals), and five elements' mean surface energies within 21% of measurement; compounds' are untested."}, "notes": ["The surface stress is rough: in our test on one face of a metal, it went from 0.8 to 1.9 N/m with the mesh and the thickness.", "The cut breaks 4.1 Hg–S (2.56 to 2.59 Å) and 2.1 Hg–Te (2.80 Å) bonds per nm², for the two new faces together.", "The slab's two sides differ, so its energy and stress are their means, and any pair of numbers is in the order of the terminations.", "The slab is bare and stoichiometric. A learned potential (PET-OMat) chose its cut and starting positions, from which r²SCAN+rVV10 relaxed it, with its middle held. A reconstruction may have been missed, and no other thickness was tried.", "The values leave out spin–orbit coupling."], "caution": "Some of these results are doubtful; see the notes after them.", "structure": {"cell": {"a": 7.459, "b": 12.968, "c": 7.46, "beta": 109.43}, "sites": [["Hg", "4a", 0, 0.0798, 0], ["Hg", "4a", 0.0254, 0.2373, 0.5075], ["Hg", "4a", 0.0299, 0.3971, 0.0336], ["Te", "4a", 0.3967, 0.0842, 0.1377], ["S", "4a", 0.3907, 0.2595, 0.6401], ["S", "4a", 0.392, 0.4174, 0.1359]], "relaxed_in": "r²SCAN+rVV10", "starting_structure": "a calculated one from the Alexandria database", "slab": {"atoms": 48, "thickness_A": 14.1, "surface_cell": {"a": 7.46, "b": 12.97, "gamma": 90.0}}}, "values": {"mean_surface_energy_J_per_m2": 0.52, "work_function_eV": null, "mean_tensile_surface_stress_averaged_over_directions_N_per_m": 0.4, "outer_atoms_move_out_from_slab_middle_A": [{"Hg": {"least": -0.82, "greatest": -0.64}}, {"Te": {"least": -1.08, "greatest": 0.29}, "S": {"least": -0.09, "greatest": 0.2}}]}, "ground_state": {"method": "r²SCAN+rVV10", "program": "dft", "energy_above_hull_meV_per_atom": 43, "magnetic_order": "none"}, "notes_on_the_results": {"notes": ["The crystal has next to no gap, but the slab has one of 0.30 eV, and its Fermi level is taken at the middle of that. So its levels are unreliable, and aren't given as values.", "Relaxing forms new Hg–S bonds of 2.76 Å in place of severed ones, and doubles the face's cell.", "It moves Hg atoms by up to 2.0 Å, so the values are of a face that has rearranged, and may no longer end as it was cut.", "Another cut of this face, which the learned potential puts about as low or lower, wasn't calculated to the end or failed a check.", "The remaining notes are on the crystal's structure and ground state.", "The ground state's bands, in r²SCAN+rVV10, touch or overlap only slightly, and that functional can close a real gap."]}, "run_times": {"this_property": ["The learned potential PET-OMat, first guess at the structure, which DFT may not use (12 atoms): 10 s on 4 vCPUs (AMD EPYC).", "The learned potential PET-OMat, screening and relaxations of candidate slabs, 3 runs (at most 112 atoms): from 66 s (1 face) to 5.8 min (14 faces) on 16 vCPUs, summing to 8.5 min.", "r²SCAN+rVV10 relaxation in a fixed cell, 5 runs (cell with vacuum): from 80 s (24 atoms, 25 k-points, 7 steps) to 4.9 min (48 atoms, 15 k-points, 11 steps) on 16 vCPUs (AMD EPYC), summing to 12 min.", "r²SCAN+rVV10 single point, 8 runs: from 42 s (12 atoms, 640 k-points) to 3.1 min (48 atoms, 40 k-points, cell with vacuum) on 16 vCPUs (AMD EPYC), summing to 14 min.", "r²SCAN+rVV10 single point (12 atoms, 640 k-points): 5 s on one H100 GPU.", "r²SCAN+rVV10 single point with band energies, 2 runs (cell with vacuum): 2.1 min (24 atoms, 64 k-points, bands at 20 k-points) and 4.1 min (48 atoms, 40 k-points, bands at 17 k-points) on 16 vCPUs (AMD EPYC).", "Together these used 11 vCPU-hours and 5 s of an H100.", "These runs were for 5 cuts of its faces together."]}}